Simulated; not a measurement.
{"formula": "SrNiF4", "space_group": "Cmc2_1", "property": "band gap", "method": {"name": "HSE06, without phonons or spin–orbit coupling", "program": "dft", "known_error": "In our tests on 44 magnetic insulators of 3d metals, HSE06 missed the measured gap, mostly an edge of absorption, by 0.7 eV on average, and was usually too wide."}, "notes": ["Whether the gap is direct is judged in the zone of the magnetic cell, which is twice as large as the crystal's primitive cell and folds its bands.", "Excitations within a partly filled d shell can absorb light far below this gap.", "The remaining notes are on the crystal's structure and ground state.", "r²SCAN+U can choose the wrong magnetic order, or give one to a crystal that really has none."], "structure": {"cell": {"a": 4, "b": 14.393, "c": 5.588}, "sites": [["Sr", "4a", 0, 0.1558, 0], ["Ni", "4a", 0, 0.4129, 0.0545], ["F", "4a", 0, 0.0863, 0.5695], ["F", "4a", 0, 0.2962, 0.2499], ["F", "4a", 0, 0.3364, 0.7624], ["F", "4a", 0, 0.4656, 0.3906]], "relaxed_in": "r²SCAN+U (U = 2.4 eV on Ni)", "starting_structure": "a calculated one from the Materials Project"}, "values": {"band_gap_eV": 6.42, "gap_type": "direct", "least_direct_gap_eV": 6.42, "sizes_of_the_largest_moments_within_atomic_spheres_μB": {"Ni": 1.74}}, "ground_state": {"method": "r²SCAN+U", "program": "dft", "energy_above_hull_meV_per_atom": 14, "band_gap_eV": 5.24, "magnetic_order": "antiferromagnetic"}, "run_times": {"this_property": ["HSE06 single point with band energies (24 atoms, 18 k-points, bands at 7 k-points, spin-polarised): 75 s on 16 vCPUs (AMD EPYC)."]}}